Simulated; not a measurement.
{"formula": "KLaMo2O8", "space_group": "P-3m1", "property": "band gap", "method": {"name": "HSE06, without phonons or spin–orbit coupling, but for the values that name the coupling", "program": "dft"}, "caution": "The crystal's structure or ground state is in some doubt; see the notes after the results.", "values": {"band_gap_eV": 5.64, "gap_type": "indirect, but nearly direct", "valence_top_at": "M", "conduction_bottom_at": "Γ", "least_direct_gap_eV": 5.67, "least_direct_gap_at": "Γ", "band_gap_with_spin_orbit_eV": 5.61}, "structure": {"cell": {"a": 6.064, "c": 7.572}, "sites": [["K", "1a", 0, 0, 0], ["La", "1b", 0, 0, 0.5], ["Mo", "2d", "1/3", "2/3", 0.2153], ["O", "2d", "1/3", "2/3", 0.9881], ["O", "6i", 0.173, 0.827, 0.2932]], "relaxed_in": "r²SCAN", "starting_structure": "a calculated one from the Open Quantum Materials Database"}, "ground_state": {"method": "r²SCAN", "program": "dft", "energy_above_hull_meV_per_atom": 64, "band_gap_eV": 4.6, "magnetic_order": "none"}, "notes_on_the_results": {"notes": ["The gap with spin–orbit coupling is HSE06's, less the 0.03 eV that the coupling takes from the gap in r²SCAN on this structure.", "The remaining notes are on the crystal's structure and ground state.", "The crystal lies 64 meV per atom above another structure of this formula, one from our own calculations in space group I-4."], "on_the_method": {"known_error": "In our tests on 35 oxides of early transition metals to which it gave over 4 eV, HSE06's gap was always wider than the measured one, mostly an edge of absorption, by 1.0 eV on average."}}, "run_times": {"this_property": ["HSE06 single point with band energies (12 atoms, 18 k-points, bands at 2 k-points): 12 s on 16 vCPUs (Intel Xeon).", "r²SCAN+SOC single point with band energies (12 atoms, 36 k-points, with a search for the band edges over many further k-points): 9 s on 16 vCPUs (AMD EPYC).", "Together these used 5.6 vCPU-minutes.", "Of these, the runs added for a study of the band edges with spin–orbit coupling (methods run: r²SCAN+SOC) used 2.4 vCPU-minutes.", "A calculation may also rest on runs that weren't added for it."]}}